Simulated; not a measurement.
{"formula": "V12CrSi3", "space_group": "Pmmm", "property": "surface energy and work function", "of": {"face": "(0 0 1)", "terminations": ["V, with V2Si at 1.15 Å beneath it as cut", "V2Si, with V at 1.19 Å and V2Si at 2.34 Å beneath it as cut"]}, "method": {"name": "r²SCAN on a slab", "program": "dft", "known_error": "In our r²SCAN tests on four faces of Fe and Ni, work functions were 0.25 to 1.0 eV too low, and Fe's mean surface energy matched measurement; other magnets' are untested."}, "notes": ["The slab was started in the crystal's magnetic order, and no other was tried at the face.", "The surface stress is rough: in our test on one face of a metal, it went from 0.8 to 1.9 N/m with the mesh and the thickness.", "The moments are sizes, for each element's outermost atoms, however deep those lie. Each is within a sphere whose radius is about 0.4 of its atom's shortest bond, so a change in that bond at the face changes the value by that alone.", "The cut breaks 41.0 V–V (2.39 to 2.89 Å) and 27.4 V–Si (2.61 to 2.62 Å) bonds per nm², for the two new faces together.", "The slab's two sides differ, so its energy and stress are their means, and any pair of numbers is in the order of the terminations.", "The slab is bare and stoichiometric. A learned potential (PET-OMat) chose its cut and starting positions, from which r²SCAN relaxed it, with its middle held. A reconstruction may have been missed, and no other thickness was tried.", "The remaining notes are on the crystal's structure and ground state.", "r²SCAN puts the magnetic metals Cr, Fe and Co too low in energy beside many of their compounds, so one that has been made can seem unstable, most of all where that element is among its competing phases.", "r²SCAN can give a metal moments that are too large, or that the real one lacks, and can choose the wrong order."], "structure": {"cell": {"a": 4.668, "b": 4.697, "c": 9.347}, "sites": [["V", "2i", 0.2534, 0, 0], ["V", "2j", 0.2523, 0, 0.5], ["V", "2r", 0, 0.5, 0.1216], ["V", "2r", 0, 0.5, 0.3724], ["V", "4v", 0.5, 0.2545, 0.2487], ["Cr", "1f", 0.5, 0.5, 0], ["Si", "1h", 0.5, 0.5, 0.5], ["Si", "2q", 0, 0, 0.2511]], "relaxed_in": "r²SCAN", "starting_structure": "a calculated one from the Alexandria database", "slab": {"atoms": 32, "thickness_A": 18.7, "surface_cell": {"a": 4.7, "b": 4.67, "gamma": 90.0}}}, "values": {"mean_surface_energy_J_per_m2": 2.59, "work_function_eV": [3.43, 4.54], "mean_tensile_surface_stress_averaged_over_directions_N_per_m": 1.6, "outer_atoms_move_out_from_slab_middle_A": [{"V": 0.03}, {"V": -0.11, "Si": -0.04}], "moment_within_spheres_of_topmost_atoms_μB": [{"Cr": 0.84}, {"Cr": 1.23}], "their_moment_within_spheres_in_the_crystal_μB": [{"Cr": 1.2}, {"Cr": 1.2}]}, "ground_state": {"method": "r²SCAN", "program": "dft", "energy_above_hull_meV_per_atom": 15, "magnetic_order": "ferrimagnetic"}, "notes_on_the_results": {"notes": ["Another cut of this face gives 2.64 J/m², as the mean of its two sides."]}, "run_times": {"this_property": ["The learned potential PET-OMat, first guess at the structure, which DFT may not use (16 atoms): 8 s on 4 vCPUs (AMD EPYC).", "The learned potential PET-OMat, screening and relaxations of candidate slabs, 3 runs (at most 96 atoms): from 49 s (1 face) to 4.3 min (15 faces) on 16 vCPUs (Intel Xeon), summing to 7.1 min.", "r²SCAN relaxation in a fixed cell, 6 runs (spin-polarised, cell with vacuum): from 2.5 min (32 atoms, 64 k-points, 5 steps) to 16 min (96 atoms, 16 k-points, 9 steps) on 16 vCPUs (Intel Xeon), summing to 51 min.", "r²SCAN single point, 11 runs (spin-polarised): from 49 s (16 atoms, 1,008 k-points) to 12 min (64 atoms, 81 k-points, cell with vacuum) on 16 vCPUs (Intel Xeon), summing to 48 min.", "Together these used 28 vCPU-hours.", "These runs were for 6 cuts of its faces together."]}}